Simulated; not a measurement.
{"formula": "TiAs2O7", "space_group": "C2/c", "property": "point defect", "of": {"defect": "interstitial As"}, "method": {"name": "r²SCAN supercell at one k-point, searched from several starting structures in PBEsol, relaxed in VASP, given its energies by single points in our DFT code, corrected for its size, and set against HSE06's band edges", "program": "VASP 6.6.1 for the supercells' structures, with our DFT code for their energies, our DFT code for the band edges and the permittivity, and pydefect 0.10.1 for the correction", "known_error": "This sort of defect wasn't checked systematically, but donors' levels deeper than 0.1 eV were 0.4 eV from measured ones on average, and anion vacancies' 0.6 eV; formation energies were 0.5 eV off for Schottky and Frenkel pairs, nearly all in halides, and a like calculation of neutral oxygen vacancies was 0.8 eV off. All those tests but the oxygen vacancies' had VASP's energies for the supercells, and not our DFT code's. The cells weren't relaxed again in our DFT code, which would usually change the energies only slightly."}, "notes": ["Charges from +5 to +1 were calculated, in a supercell of 80 atoms whose images lie 10.3 Å apart. There, at one mean-value k-point, away from Γ, VASP relaxed 19 defect structures with PBEsol, and then, with r²SCAN, the best at each charge that the defect held. A relaxation stops, often at its first step in the second functional, once it is predicted to gain under 4 meV more in the first or 8 meV in the second, and that gain is counted. One that runs out of steps may have up to 50 meV left. The size correction (after Kumagai and Oba) uses a static permittivity of 14 to 21 by axis.", "The remaining notes are on the crystal's structure and ground state.", "In a wide-gap oxide of Ti, V, Nb, Ta, Mo or W, the gap in r²SCAN is typically 0 to 15% below the measured edge of absorption, by our tests."], "caution": "Some of these results are doubtful; see the notes after them.", "structure": {"cell": {"a": 6.903, "b": 7.973, "c": 9.459, "beta": 103.96}, "sites": [["Ti", "4a", 0, 0, 0], ["As", "8f", 0.1945, 0.3664, 0.1988], ["O", "4e", 0, 0.4716, 0.25], ["O", "8f", 0.1059, 0.1817, 0.13], ["O", "8f", 0.1296, 0.1607, 0.6466], ["O", "8f", 0.2408, 0.0086, 0.9228]], "relaxed_in": "r²SCAN", "starting_structure": "a measured one from the Crystallography Open Database"}, "values": {"host_band_gap_eV": 4.58, "stable_charges": [5, 3, 1], "further_charges_may_be_stable": true, "transition_levels": [{"charges": "+5/+3", "above_valence_band_eV": 1.38, "below_conduction_band_eV": 3.2}, {"charges": "+3/+1", "above_valence_band_eV": 2.96, "below_conduction_band_eV": 1.62}], "formation_energy_with_fermi_level_at_valence_band_top_eV": {"+5": -8.27, "+4": -5.92, "+3": -5.5, "+2": -2.03, "+1": 0.41}, "formation_energy_with_fermi_level_in_mid_gap_eV": 1.37, "growth_for_these_energies": {"favours_the_defect": "most", "chemical_potentials_from_elements_at_0_K_eV": {"As": -1.21}, "in_equilibrium_with": ["solid TiO₂ from the Materials Project", "solid As₂O₃ from the Materials Project"]}, "opposite_growth": {"chemical_potentials_from_elements_at_0_K_eV": {"As": -1.72}, "in_equilibrium_with": ["O₂ gas at 1000 K and 1 bar", "solid TiO₂ from the Materials Project"], "adds_to_formation_energy_eV": 0.51}}, "ground_state": {"method": "r²SCAN", "program": "our DFT code", "energy_above_hull_meV_per_atom": 0, "magnetic_order": "none"}, "notes_on_the_results": {"notes": ["Aligned by the mean electrostatic potential, HSE06's valence-band top lies 0.79 eV below r²SCAN's, and its conduction-band bottom 0.54 eV above r²SCAN's, whose gap is 3.26 eV with the supercell's settings. Unless it is said below, a deep level stays put while those edges move, so its depth changes by that edge's shift.", "The formation energies and levels are from single points in our DFT code with r²SCAN, at the same k-point, on the structures that VASP relaxed: the perfect cell's and the defect's at charges of +5, +4, +3, +2 and +1. The elements' energies are our DFT code's too, as the chemical potentials are. The structures, the spins, the orbitals that decide which states count and the band masses are VASP's. So are r²SCAN's own gap and band edges above.", "The level (+5/+3) takes more than one electron at once (negative U), and there the charge +4 lies 0.96 eV higher. The level (+3/+1) takes more than one electron at once (negative U), and there the charge +2 lies 0.51 eV higher. It isn't known whether the defect can turn negative.", "At a charge of +3, it has 3 O at 1.88 to 1.92 Å. At a charge of +1, it has 3 O at 1.70 to 2.03 Å, and one O atom has moved 1.0 Å away from it. At a charge of +5, it has 6 O at 1.80 to 1.93 Å, and 2 O atoms have moved 0.8 Å towards it.", "From its element at 0 K, whatever else that would form, it costs 1.21 eV less.", "At a charge of +5 the correction for the cell's size is 3.3 eV. It takes the charge as a point, and hasn't been tested here at so high a charge, so what rests on that state is less sure than usual.", "These further numbers aren't settled. With a calculated band mass of 1.3 free-electron masses, a hydrogen-like model would bind the electron at a charge of 0 by roughly 0.061 eV.", "No charge more negative than +1 was calculated. The defect may rearrange again to take more carriers, so which of those are stable isn't known.", "These numbers aren't settled, and are only for information. With the Fermi level at the valence-band top, the formation energy came out at 4.93 eV or less at a charge of 0. A bound isn't a run's energy, but that of the next charge with a weakly bound carrier added.", "O₂ is taken as no richer than at 1000 K and 1 bar, and all else is at 0 K. With the Fermi level less than 1.83 eV above the valence-band top its energy is below zero, so it would form until it had pushed the Fermi level back.", "The size correction reaches 3.3 eV, so the energy at a charge of +5, +4 and +3 is less sure. Only its likeliest places were calculated, so a lower one may have been missed. Only the nearest neighbours are listed, so longer bonds may be left out. In such a compound of Ti, HSE06's gap may be too wide as well as too narrow, and the levels' depths err with it. The edges' error also passes into the formation energies of charged states, and of those with a shallow or localised carrier.", "Another form of this crystal is 5 meV per atom lower, so this one may be unstable to a distortion that this supercell can't hold."]}, "run_times": {"this_property": ["Our DFT code, r²SCAN single point, 7 runs: from 10 s (20 atoms, 45 k-points) to 2.1 min (81 atoms, 1 k-point, spin-polarised, charged cell) on 4 vCPUs, summing to 8.7 min.", "Our DFT code, HSE06 single point with band energies (20 atoms, 30 k-points, bands at 3 k-points): 74 s on 16 vCPUs (AMD EPYC).", "Our DFT code, r²SCAN single point with band energies (20 atoms, 75 k-points, bands at 4 k-points): 29 s on 4 vCPUs (AMD EPYC).", "Our DFT code, r²SCAN DFPT Γ-point phonons, permittivity and Born charges with their ground state (20 atoms, 45 k-points, further k-points of its own for the field's response): 58 s on 16 vCPUs (AMD EPYC).", "pydefect, finite-size charge corrections, 26 runs: 2 to 3 s each on 4 vCPUs (AMD EPYC), summing to 65 s.", "Its runs, timed or not, include those on the perfect crystal, and any on an element, but not those behind its hull of competing phases."]}}